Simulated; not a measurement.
{"fragment": "OOH", "formula": "HO2", "covered_by": "(Cp)*, 3 in the cell, or 1.9 a nm²", "abbreviations": {"Cp": "cyclopentadienyl, C5H5"}, "face": "Rh(111)", "about": "Part of a network of reactions for the thermal atomic layer deposition of Rh on itself. The slab was cut from the crystal at rev-vdW-DF2's lattice (a = 3.811 Å), and is 6.6 Å thick, with its lowest 50% of atoms held. In rev-vdW-DF2's tests of this slab with Cl, CO and an adatom, a finer k-mesh than the energies' moved an energy of adsorption by up to 0.01 eV (0.6%), a wider cell (where the site was the same) by 0.04 eV (2.1%), and more held layers by 0.06 eV (3.0%), where the percentages are of those energies' mean size. The clean slab has no moment in rev-vdW-DF2, but r²SCAN+rVV10 has a magnetic state that is 3 meV an atom lower, which isn't used.", "method": "Plane-wave PAW DFT in our DFT code. rev-vdW-DF2 made the structures and vibrations, from starts that learned potentials proposed, and r²SCAN+rVV10, optB88-vdW and RPBE are single points on those structures. optB88-vdW is close kin to rev-vdW-DF2, so their agreement shows little. RPBE has no dispersion, so it binds large fragments too weakly, to the slab and to each other. A star marks what is adsorbed. Energies are electronic, with no zero-point energy unless they say so. PET-MAD ran with D3 dispersion. The slab is Rh100, with its lowest 50 atoms held, in a cell of 1.57 nm² by 22.5 Å, with a dipole correction. Its k-mesh is 2×2 shifted for structures and 3×3 for energies, which are extrapolated from a Gaussian smearing of 0.2 eV. Each energy had a search for lower electronic states. rev-vdW-DF2's also tested for a magnet, and the other methods have spin only where it found one. In a bond or a structure the slab's atoms are marked (s) and the layer's (l), and z is from the slab's highest atom under the layer alone. Atoms count as bonded within 1.22 times the sum of their covalent radii plus 0.1 Å, and hollows of different stacking aren't told apart. The layer's copies are spectators, and whatever the equation names is added to them. Every structure has that same count, which stay whole on the slab but are arranged anew, and its energy is taken against the layer alone, as its own search arranged it, which needn't be the lowest way. What is added can squeeze the spectators into the rest of a small cell, which can cost more than on a wide face at this coverage. Only a metal atom that is added, bare or in a complex, may bond to spectators, and not if one of its ligands is their like. Any other bond to one counts as another species, and so as another step. Whether such a layer would form, or last at a process's temperature, isn't tested here.", "the_layer_alone_in_rev-vdW-DF2": {"copies_by_their_bonds": {"C to 1 Rh (×5)": 3}}, "known_errors": ["Against 9 binding energies of H, O and small molecules on Ru, Rh and Ir, derived from measurements, the mean absolute error was 0.33 eV (29% of the mean size) in rev-vdW-DF2, 0.49 (43%) in r²SCAN+rVV10, 0.33 (29%) in optB88-vdW and 0.29 (25%) in RPBE. In rev-vdW-DF2, all of them were too strong. RPBE's error is mostly that of NH₃ and two alkanes, which it binds too weakly or not at all. In rev-vdW-DF2, 7 differences between them of over 0.2 eV (0.61 on average) were 25% off, and 100% had the right sign. So rev-vdW-DF2 missed our pass mark (0.2 eV and 25%, with differences under 50% off and 85% right in sign). Trends between faces are barely tested. No measured case had a halogen, a precursor or a large ligand, or was on Mo or a compound.", "That check is of clean faces. Among spectators only two values were checked, water's binding among O on Ru and CO's barrier to burning among O on Rh (with 0.44 of a layer, against the measured 0.5), and the mean absolute error was 0.18 eV (20% of the mean size) in rev-vdW-DF2, 0.33 (37%) in r²SCAN+rVV10, 0.18 (21%) in optB88-vdW and 0.27 (30%) in RPBE. These are too few for a pass.", "A lower arrangement may exist. A fragment that is no step's reactant has seldom had such a start.", "Of 161 random states and tops on covered faces, a search twice as long from another seed found one lower by over 0.1 eV for 29 (18%), by 1.12 eV at most, and only a higher one for 25. It found one for 1 of the 2 that had none.", "In 14 random cases with no spin in the narrower cells, VASP's r²SCAN+rVV10 gave the saddles' heights over their two ends within 0.008 eV of this program's on average (1.0% of their mean size), and 0.04 eV at worst."], "search": "The learned potential PET-MAD relaxed 73 starts, and then 32 changes to the lowest. Some were set aside, as it broke up (37 starts); it bonded to a spectator (4 starts); a spectator broke up (1 start). Another learned potential relaxed the lowest again. DFT relaxed 4 of the proposed structures.", "outcome": "No minimum was found in which it and the layer both stay whole, with no bond between them that would count as another species. In rev-vdW-DF2 the lowest of the starts that broke gave OH* + O*.", "run_times": ["a search for a fragment's layers with the learned potential PET-MAD (160 atoms): 1,438 s on 16 vCPUs (AMD EPYC).", "anneals by molecular dynamics, and relaxations with a learned potential, and not DFT (130 atoms): 100 s on one shared H100.", "relaxations with a learned potential, and not DFT, 2 runs (130 to 133 atoms): 1 to 2 s each on one shared H100.", "rev-vdW-DF2 relaxation of a slab in our DFT code, 8 runs (130 to 133 atoms): 118 to 664 s each on 16 vCPUs (AMD EPYC).", "rev-vdW-DF2 single point on a slab in our DFT code, with a search for lower electronic states, 3 runs (130 atoms): 82 to 813 s each on 16 vCPUs (AMD EPYC).", "a search for a fragment's poses with the learned potential PET-MAD (103 atoms): 483 s on 16 vCPUs (Intel Xeon).", "a search for a fragment's poses among spectators with the learned potential PET-MAD (133 atoms): 879 s on 16 vCPUs (Intel Xeon).", "r²SCAN+rVV10 single point on a slab in our DFT code, with a search for lower electronic states (130 atoms): 442 s on 16 vCPUs (AMD EPYC).", "optB88-vdW single point on a slab in our DFT code, with a search for lower electronic states (130 atoms): 140 s on 16 vCPUs (AMD EPYC).", "RPBE single point on a slab in our DFT code, with a search for lower electronic states (130 atoms): 123 s on 16 vCPUs (AMD EPYC)."]}